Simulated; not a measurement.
{"material": "amorphous SiO₂/largely crystalline HfO₂ with an oxide layer of 75% Sn and 25% Ag", "family": "dipole layers between amorphous silica and largely crystalline hafnia", "design": {"dopant": "Sn", "codopant": "Ag", "share": 25}, "added_cations_1e14_per_cm2": {"Ag": 1.81, "Sn": 5.44}, "method": "Learned potentials made this structure. NEP89 quenched the two films, and PET-MAD relaxed them, and then, with every mass set to 25 u, melted the middle of the stack at 5000 K, held it at 3200 K for 4.5 ps, cooled it to 1400 K in 9 ps and then to 100 K, and relaxed it. r²SCAN at 500 eV (PAW, Γ point, dipole correction) then relaxed it for up to 12 steps, towards 0.12 eV/Å. Atoms tagged 0 stayed where the potentials put them, and those tagged 2 moved as one body. The undoped stacks' and crystalline oxides' values were calculated beforehand in the DFT code, with the same PAW files. A threshold shift is the vacuum step of a blank, which is the same stack with a layer of HfO₂, less this stack's.", "check_against_measurements": "This method missed its check: for six elements, differences between mean shifts were 0.32 V off, where 0.25 was allowed and predicting no change gives 0.44. That supports a large change's direction, and not its size. The other quantities are unchecked. No measured shift was compared for Ag. No measured shift was compared for Sn.", "limits": "There is no silicon channel, gate metal or fixed charge, and the layer was put at the interface by hand. The potentials have no explicit long-range electrostatics. PET-MAD's energies favour large dipoles more than r²SCAN's do, so it probably exaggerates differences between layers. The slab's free faces can set its gap. The melt's height is fixed by an assumed volume for each oxide, which the added thickness mostly repeats.", "note": "This is one small glass. Its step scatters from glass to glass by 0.6 to 1.2 V, depending on the layer, so only the mean of many is a prediction. A state's shares are as the DFT code divides it among the atoms, and another division would give other shares.", "zero_of_the_shifts": "The blank only adds HfO₂ to HfO₂, which should shift nothing, yet its vacuum step lies 0.26 ± 0.05 V from that of the stack with no layer, for an unknown cause. So the zero of these shifts is unsure by about that much, and those from the blank were mostly more negative than the measured ones. This layer's mean shift is negative from the blank and positive from the stack with no layer, so the calculation doesn't show which way it moves a threshold.", "threshold_shift_of_all_cells_V": {"mean": -0.268, "standard_error": 0.071, "cells": 116, "mean_from_the_stack_with_no_layer": 0.018}, "r2SCAN": {"vacuum_step_hafnia_less_silica_eV": -0.904, "slab_gap_eV": 2.633, "highest_filled_state_shares": {"O": 0.42, "Si": 0.01, "Hf": 0.01, "Sn": 0.01, "Ag": 0.55}, "lowest_empty_state_shares": {"O": 0.54, "Si": 0.03, "Hf": 0.03, "Sn": 0.22, "Ag": 0.18}, "threshold_shift_V": -0.791, "largest_force_left_eV_per_angstrom": 0.068, "dopants": {"Ag": {"effective_coordination_number": 3.69, "oxygen_bond_angstrom": 2.396, "share_of_its_oxygens_on_Si": 0.5, "share_of_its_oxygens_on_Hf": 0.25}, "Sn": {"effective_coordination_number": 4.87, "oxygen_bond_angstrom": 2.012, "share_of_its_oxygens_on_Si": 0.35, "share_of_its_oxygens_on_Hf": 0.52}}, "Si_O_Si_bridges": 44, "oxygens_on_one_Si": 8, "O_O_bonds": 0}, "structure_from_the_learned_potentials": {"cell_angstrom": [10.5, 10.5, 29.0], "elements": "O O O O O Si Si O O O O O O O Si O O Si O O O Si Si Si Si O O Si O O O Si O Si O O O O O O O Si O O O Si O Si O O Si Si O O Si O Si O O Si Si O O O Si O Si O O Si O Si O O O O Hf Hf O Hf Hf O O O O O O O O Hf O O Hf Hf O Hf O Hf Hf O O O Hf O Hf Hf O Hf O Hf O O O O Hf O Hf Hf O Hf O Hf O Hf O O O O O O O O O O O O O O O Hf Hf Hf O O Sn Sn Sn O O O Ag O O O O Sn O O O Ag O Sn O O Sn", "tags": "000100001100000111100001011101001111100100100110101111101101001110011110211212212211111222212122211111211222112122121222111211122212112221212112111111111111111111111", "positions_angstrom": [[8.595, 2.858, 5.182], [7.49, 2.323, 7.492], [4.572, 2.184, 7.776], [0.786, 2.314, 16.302], [8.938, 7.068, 8.433], [7.246, 3.088, 6.083], [4.482, 1.883, 6.187], [7.182, 4.684, 6.366], [7.424, 3.459, 11.788], [3.886, 0.347, 9.726], [0.291, 10.341, 7.846], [3.583, 8.041, 5.73], [9.866, 8.601, 6.14], [5.073, 6.066, 6.294], [10.054, 2.414, 5.784], [9.964, 4.559, 11.65], [4.1, 7.218, 13.038], [4.34, 1.855, 9.395], [3.174, 2.74, 10.184], [5.875, 2.416, 5.503], [7.478, 7.368, 6.332], [3.532, 6.531, 6.334], [8.811, 2.454, 8.414], [4.186, 8.538, 12.086], [6.568, 6.095, 6.869], [8.77, 3.653, 9.462], [1.721, 9.108, 10.012], [5.915, 2.81, 11.764], [2.935, 6.519, 7.855], [3.54, 5.213, 9.846], [10.207, 0.818, 5.446], [3.209, 9.513, 6.318], [2.03, 4.669, 11.847], [0.496, 8.682, 10.955], [1.412, 8.49, 14.405], [5.711, 2.703, 15.968], [9.024, 1.14, 9.347], [2.65, 5.409, 5.52], [6.499, 6.269, 8.49], [5.698, 2.189, 10.254], [4.184, 0.282, 5.942], [2.167, 3.931, 6.061], [0.943, 5.441, 9.561], [8.343, 9.506, 7.959], [10.048, 2.59, 7.394], [7.664, 6.846, 9.499], [3.282, 2.516, 15.122], [9.527, 10.202, 8.856], [7.971, 5.749, 10.615], [0.786, 3.398, 5.358], [3.406, 4.126, 11.021], [1.636, 9.723, 13.371], [9.738, 9.17, 10.081], [4.041, 8.324, 10.459], [0.709, 5.49, 11.159], [2.064, 4.099, 7.696], [3.224, 9.383, 9.518], [0.469, 9.595, 12.262], [1.741, 9.798, 5.722], [8.509, 4.285, 10.913], [8.673, 8.107, 7.164], [3.147, 9.31, 7.92], [0.538, 7.089, 11.453], [5.124, 4.396, 17.946], [7.034, 8.344, 12.123], [3.262, 2.797, 5.657], [2.335, 5.307, 8.766], [7.251, 8.068, 10.512], [8.131, 9.31, 12.825], [8.166, 9.786, 14.4], [6.912, 6.976, 13.031], [0.245, 10.005, 6.256], [3.992, 2.796, 23.751], [7.914, 0.662, 17.791], [2.681, 9.875, 19.948], [1.55, 2.795, 23.812], [8.929, 1.037, 19.748], [2.699, 4.545, 23.386], [9.2, 8.044, 21.797], [1.193, 9.804, 18.618], [0.111, 6.294, 22.287], [9.24, 9.8, 23.748], [10.388, 1.099, 18.348], [5.137, 6.236, 19.995], [10.279, 8.111, 18.067], [5.146, 9.827, 20.152], [10.36, 9.748, 20.15], [9.24, 2.799, 23.75], [6.798, 2.797, 23.805], [2.698, 1.044, 23.385], [6.479, 1.047, 21.987], [7.838, 6.338, 19.898], [7.945, 4.546, 23.379], [3.868, 4.468, 19.638], [1.55, 9.793, 23.81], [0.113, 2.796, 22.282], [9.202, 1.053, 21.794], [1.101, 2.856, 18.424], [3.921, 1.12, 19.646], [7.848, 2.72, 19.608], [5.061, 2.827, 20.201], [5.076, 8.166, 18.201], [2.699, 8.043, 23.388], [2.59, 2.817, 19.78], [1.098, 6.318, 18.335], [5.361, 6.297, 22.277], [6.475, 4.547, 21.988], [7.946, 8.046, 23.38], [0.697, 10.074, 16.516], [6.878, 2.782, 17.735], [3.952, 1.047, 21.8], [9.19, 0.526, 14.609], [6.799, 6.297, 23.803], [3.992, 9.799, 23.757], [8.932, 8.029, 19.673], [3.95, 8.051, 21.8], [3.721, 8.022, 19.647], [7.948, 1.047, 23.377], [1.227, 1.046, 21.996], [0.114, 9.794, 22.281], [10.375, 6.398, 20.061], [8.93, 4.574, 19.646], [2.483, 1.005, 17.973], [5.361, 2.796, 22.278], [8.404, 2.846, 16.518], [3.948, 10.411, 15.512], [0.802, 6.46, 16.278], [1.225, 4.547, 22.0], [1.552, 6.294, 23.818], [3.995, 6.297, 23.754], [7.8, 9.815, 19.998], [6.8, 9.797, 23.805], [6.699, 10.217, 14.971], [4.196, 5.118, 14.68], [9.196, 4.552, 21.795], [3.948, 4.551, 21.798], [9.24, 6.296, 23.759], [7.592, 4.717, 18.085], [1.227, 8.041, 21.999], [6.403, 9.775, 18.511], [5.361, 9.798, 22.282], [6.421, 6.412, 18.231], [2.548, 4.35, 17.658], [6.477, 8.048, 21.988], [2.259, 0.915, 15.891], [9.516, 1.265, 16.402], [5.298, 1.133, 14.781], [10.345, 2.807, 20.161], [6.121, 6.491, 16.176], [8.738, 8.522, 15.277], [1.649, 3.076, 13.57], [2.262, 8.11, 18.182], [1.551, 0.693, 14.013], [5.649, 9.186, 12.278], [7.586, 8.098, 18.104], [5.505, 6.588, 14.362], [5.712, 1.775, 12.962], [4.742, 3.99, 11.913], [3.056, 9.576, 12.582], [2.196, 6.18, 14.531], [10.475, 4.55, 18.293], [4.064, 3.964, 16.271], [2.628, 6.141, 19.684], [5.395, 1.085, 18.229], [0.06, 8.236, 15.907]]}, "structure_after_r2SCAN": {"cell_angstrom": [10.5, 10.5, 29.0], "elements": "O O O O O Si Si O O O O O O O Si O O Si O O O Si Si Si Si O O Si O O O Si O Si O O O O O O O Si O O O Si O Si O O Si Si O O Si O Si O O Si Si O O O Si O Si O O Si O Si O O O O Hf Hf O Hf Hf O O O O O O O O Hf O O Hf Hf O Hf O Hf Hf O O O Hf O Hf Hf O Hf O Hf O O O O Hf O Hf Hf O Hf O Hf O Hf O O O O O O O O O O O O O O O Hf Hf Hf O O Sn Sn Sn O O O Ag O O O O Sn O O O Ag O Sn O O Sn", "tags": "000100001100000111100001011101001111100100100110101111101101001110011110211212212211111222212122211111211222112122121222111211122212112221212112111111111111111111111", "positions_angstrom": [[8.595, 2.858, 5.182], [7.49, 2.323, 7.492], [4.572, 2.184, 7.776], [1.3, 2.563, 15.98], [8.938, 7.068, 8.433], [7.246, 3.088, 6.083], [4.482, 1.883, 6.187], [7.182, 4.684, 6.366], [7.461, 3.51, 11.735], [3.868, 0.374, 9.699], [0.291, 10.341, 7.846], [3.583, 8.041, 5.73], [9.866, 8.601, 6.14], [5.073, 6.066, 6.294], [10.054, 2.414, 5.784], [9.993, 4.589, 11.631], [4.392, 7.435, 12.953], [4.336, 1.873, 9.384], [3.173, 2.746, 10.185], [5.875, 2.416, 5.503], [7.478, 7.368, 6.332], [3.532, 6.531, 6.334], [8.811, 2.454, 8.414], [4.473, 8.711, 11.946], [6.568, 6.095, 6.869], [8.802, 3.684, 9.43], [1.874, 8.876, 10.005], [5.974, 2.839, 11.681], [2.935, 6.519, 7.855], [3.548, 5.202, 9.835], [10.207, 0.818, 5.446], [3.209, 9.513, 6.318], [2.075, 4.709, 11.866], [0.604, 8.685, 10.95], [1.864, 8.703, 14.218], [6.303, 2.919, 15.687], [9.01, 1.137, 9.343], [2.65, 5.409, 5.52], [6.499, 6.269, 8.49], [5.719, 2.238, 10.176], [4.184, 0.282, 5.942], [2.167, 3.931, 6.061], [0.966, 5.491, 9.586], [8.343, 9.506, 7.959], [10.048, 2.59, 7.394], [7.676, 6.861, 9.479], [3.86, 2.634, 14.963], [9.527, 10.202, 8.856], [7.988, 5.786, 10.606], [0.786, 3.398, 5.358], [3.426, 4.124, 11.02], [1.958, 9.931, 13.159], [9.855, 9.193, 10.07], [4.321, 8.391, 10.342], [0.741, 5.527, 11.187], [2.064, 4.099, 7.696], [3.318, 9.365, 9.5], [0.701, 9.718, 12.165], [1.741, 9.798, 5.722], [8.552, 4.328, 10.88], [8.673, 8.107, 7.164], [3.147, 9.31, 7.92], [0.544, 7.115, 11.524], [5.704, 4.566, 17.688], [7.295, 8.554, 11.999], [3.262, 2.797, 5.657], [2.335, 5.307, 8.766], [7.377, 8.165, 10.408], [8.416, 9.538, 12.63], [8.589, 9.969, 14.209], [7.242, 7.206, 12.924], [0.245, 10.005, 6.256], [4.615, 3.056, 23.467], [8.487, 0.921, 17.509], [3.275, 10.132, 19.661], [2.173, 3.056, 23.527], [9.515, 1.29, 19.482], [3.323, 4.805, 23.102], [9.823, 8.305, 21.513], [1.776, 10.055, 18.342], [0.734, 6.554, 22.003], [9.864, 10.06, 23.463], [10.948, 1.373, 18.058], [5.74, 6.486, 19.712], [10.847, 8.355, 17.8], [5.749, 10.093, 19.86], [10.96, 10.014, 19.868], [9.863, 3.06, 23.466], [7.422, 3.057, 23.52], [3.322, 1.305, 23.101], [7.103, 1.308, 21.702], [8.445, 6.592, 19.647], [8.569, 4.807, 23.094], [4.471, 4.701, 19.377], [2.173, 10.054, 23.526], [0.736, 3.057, 21.997], [9.825, 1.313, 21.509], [1.683, 3.1, 18.152], [4.514, 1.365, 19.362], [8.452, 2.975, 19.319], [5.672, 3.065, 19.916], [5.651, 8.43, 17.928], [3.322, 8.304, 23.103], [3.188, 3.06, 19.494], [1.688, 6.549, 18.068], [5.984, 6.558, 21.993], [7.098, 4.808, 21.703], [8.569, 8.306, 23.095], [1.155, 10.313, 16.261], [7.467, 3.063, 17.452], [4.575, 1.308, 21.515], [9.601, 0.723, 14.374], [7.422, 6.558, 23.519], [4.616, 10.06, 23.473], [9.516, 8.286, 19.411], [4.574, 8.311, 21.516], [4.307, 8.276, 19.366], [8.572, 1.308, 23.093], [1.851, 1.306, 21.711], [0.738, 10.055, 21.996], [10.989, 6.66, 19.782], [9.524, 4.829, 19.376], [3.014, 1.254, 17.683], [5.985, 3.057, 21.994], [8.987, 3.115, 16.231], [4.372, 10.485, 15.301], [1.29, 6.668, 16.024], [1.849, 4.808, 21.716], [2.175, 6.555, 23.534], [4.618, 6.558, 23.47], [8.392, 10.073, 19.706], [7.423, 10.058, 23.521], [7.161, 10.371, 14.894], [4.606, 5.32, 14.508], [9.82, 4.813, 21.51], [4.571, 4.811, 21.513], [9.864, 6.556, 23.474], [8.177, 4.983, 17.82], [1.851, 8.301, 21.714], [6.987, 10.025, 18.213], [5.984, 10.058, 21.997], [7.009, 6.67, 17.99], [3.108, 4.579, 17.372], [7.1, 8.308, 21.704], [2.737, 1.075, 15.606], [10.032, 1.485, 16.134], [5.728, 1.262, 14.696], [10.957, 3.06, 19.882], [6.575, 6.693, 15.983], [9.226, 8.689, 15.0], [1.682, 3.581, 13.954], [2.832, 8.357, 17.916], [1.945, 0.912, 13.772], [5.915, 9.388, 12.168], [8.172, 8.341, 17.833], [5.841, 6.83, 14.227], [5.875, 1.736, 12.814], [4.774, 3.978, 11.888], [3.322, 9.764, 12.304], [2.533, 6.306, 14.222], [11.052, 4.793, 18.022], [4.624, 4.12, 16.044], [3.238, 6.377, 19.384], [5.95, 1.324, 17.908], [0.527, 8.442, 15.687]]}, "run_times": ["melt and quench of 2 cells with the learned potential PET-MAD, 64 runs (165 atoms): 2,189 to 5,012 s each on 4 vCPUs (AMD EPYC, Intel Xeon).", "r²SCAN relaxation, 127 runs (165 atoms): 136 to 1,533 s each on 16 vCPUs (AMD EPYC, Intel Xeon).", "HSE06 single point, 4 runs (165 atoms): 758 to 1,166 s each on 16 vCPUs (Intel Xeon)."]}